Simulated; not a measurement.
{"formula": "Sc2Ir5GeSi2", "space_group": "P4/mbm", "property": "Mössbauer parameters", "of": {"nucleus": "193Ir"}, "method": {"name": "r²SCAN", "program": "dft", "known_error": "These runs use's own PAW data, which differ from the ground state's."}, "notes": ["Spin–orbit coupling is left out, which can move the gradients at and beside Ir. In our tests it moved some heavy elements' by next to nothing, and Bi's in Bi₂Se₃ by over half.", "Where the asymmetry is near 1, the signs and Vzz's axis say little.", "The line was fitted to shifts from −2.26 to +0.26 mm/s, so one outside that range may be further off."], "structure": {"cell": {"a": 9.327, "c": 3.48}, "sites": [["Sc", "4g", 0.1732, 0.6732, 0], ["Ir", "2c", 0, 0.5, 0.5], ["Ir", "8j", 0.0705, 0.2071, 0.5], ["Ge", "2a", 0, 0, 0], ["Si", "4g", 0.3738, 0.8738, 0]], "relaxed_in": "r²SCAN", "starting_structure": "a calculated one from the Alexandria database"}, "values": {"sites": {"Ir1": {"isomer_shift_mm_per_s": 0.33, "quadrupole_splitting_mm_per_s": 2.11, "Vzz_1e21_V_per_m2": 12.5, "asymmetry": 0.76, "Vzz_axis": "along c"}, "Ir2": {"isomer_shift_mm_per_s": -0.21, "quadrupole_splitting_mm_per_s": -3.33, "Vzz_1e21_V_per_m2": -19.5, "asymmetry": 0.82, "Vzz_axis": "at right angles to c"}}, "mean_isomer_shift_mm_per_s": -0.1}, "ground_state": {"method": "r²SCAN", "program": "dft", "energy_above_hull_meV_per_atom": 85, "magnetic_order": "none"}, "notes_on_the_results": {"notes": ["The parameters are for atoms at rest. Velocities are for the γ ray of 73 keV. The splitting has the sign of eQVzz, for the ground level's tabulated quadrupole moment Q of +751 mb (Stone, IAEA, INDC(NDS)-0833, 2021). A site's number counts its element's sites in the structure's order.", "By Löwdin's projections in the DFT code, Ir1's d orbitals hold 8.11 electrons, and dxy + dx²−y² − (dxz + dyz)/2 − dz² is −0.07, with z along the axis of Vzz; Ir2's d orbitals hold 8.09 electrons, and dxy + dx²−y² − (dxz + dyz)/2 − dz² is −0.13, with z along the axis of Vzz. These counts move charge from anions to cations, so they compare only between sites with like neighbours, and to about 0.03 electron. A positive imbalance makes Vzz more positive, but uneven p orbitals, which aren't counted, often outweigh it.", "The isomer shift is against Ir metal, from the density at the nucleus by a straight line that is fitted to the measured shifts of 7 sites. So few sites make the known error itself unsure, and five of them are complex ions, which we calculated in salts of our own choice."]}, "run_times": {"this_property": ["r²SCAN single point with electric field gradients (20 atoms, 600 k-points): 3.2 min on 4 vCPUs (Intel Xeon).", "r²SCAN single point with electric field gradients on a coarser k-mesh as a check (20 atoms, 288 k-points): 30 s on 4 vCPUs (Intel Xeon).", "r²SCAN single point (20 atoms, 288 k-points): 23 s on 16 vCPUs (Intel Xeon).", "Together these used 21 vCPU-minutes."]}}